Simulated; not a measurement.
{"formula": "CrPd", "space_group": "Pnma", "property": "orbital make-up of the electronic states", "method": {"name": "r²SCAN, with Löwdin's projections of the states", "program": "our DFT code", "known_error": "In our tests on 61 crystals, our DFT code and VASP agreed within 0.05 eV on a centre and 1 point on a share nine times in ten, but another choice of orbitals often changes a share by 10 to 60% of itself, and typically moves a centre by 0.1 eV, or by 0.3 for an early metal's d and 0.7 for a metal's p."}, "notes": ["Our DFT code projects the states on free atoms' orbitals, made orthogonal by Löwdin's method, and our own script averages over energy, so counts and shares are approximate.", "A shell's centre is the mean energy of the middle 80% of its filled states, over all its element's atoms, and its marks are the means around their 10% and 90% points. Its count includes its share of the bonds, so a formally empty shell has one too.", "Energies are from the Fermi level, and states are counted down to −12 eV, or −17 for Cr 3d. A shell may have gaps between its marks, so its centre is a mean and needn't be a level. Weight in a distant band can pull a mark far out, and the centre too.", "Densities of states are of both spins, and are converged to about 5%, except beside narrow peaks and in dips. Those at the Fermi level are averaged over about 0.1 eV, so beside a steep edge they take in its tail.", "The rest of the states lies in shells that aren't named, such as most elements' outer s, or in no orbital, as between the atoms. Most metals' empty p shells aren't projected on, so their neighbours' counts and shares take in part of that weight.", "The remaining notes are on the crystal's structure and ground state.", "r²SCAN puts the magnetic metals Cr, Fe and Co too low in energy beside many of their compounds, so one that has been made can seem unstable, most of all where that element is among its competing phases.", "A non-collinear magnetic order, of which none was calculated, may be lower.", "r²SCAN can give a metal moments that are too large, or that the real one lacks, and can choose the wrong order.", "r²SCAN's large moments on Cr made several metals' volumes over 5% too large in our tests."], "caution": "The crystal's structure or ground state is in some doubt; see the notes after the results.", "values": {"filled_shells": {"Cr 3d": {"electrons_per_atom": 4.9, "centre_eV": -1.77, "lower_mark_eV": -4.2, "upper_mark_eV": -0.4}, "Pd 4d": {"electrons_per_atom": 9.3, "centre_eV": -3.23, "lower_mark_eV": -4.7, "upper_mark_eV": -1.2}}, "states_at_the_fermi_level_per_eV_per_atom": 0.97, "mean_states_per_eV_per_atom_in_ranges_from_the_fermi_level": {"−1.5 to 0 eV": 1.35, "−0.3 to 0 eV": 1.17, "0 to 0.3 eV": 0.69, "0 to 1.5 eV": 0.46}, "shares_at_the_fermi_level_percent": {"Cr 3d": 57, "Pd 4d": 29, "the rest": 14}, "states_at_the_fermi_level_per_eV_per_atom_of_its_element": {"Cr 3d": 1.11, "Pd 4d": 0.56}}, "structure": {"cell": {"a": 9.689, "b": 4.484, "c": 5.447}, "sites": [["Cr", "4c", 0.0782, 0.25, 0.2321], ["Cr", "4c", 0.3265, 0.25, -0.0023], ["Pd", "4c", 0.0761, 0.25, 0.7308], ["Pd", "4c", 0.3283, 0.25, 0.4953]], "relaxed_in": "r²SCAN", "starting_structure": "a calculated one from the Alexandria database"}, "ground_state": {"method": "r²SCAN", "program": "our DFT code", "energy_above_hull_meV_per_atom": 48, "magnetic_order": "antiferromagnetic"}, "notes_on_the_results": {"notes": ["Within 1.5 eV of the Fermi level the density of states, per eV and atom and averaged over about 0.1 eV, is highest (2.08) at −1.15 eV. Within 1.5 eV of the Fermi level it is lowest (0.33) at +1.20 eV.", "The remaining notes are on the crystal's structure and ground state.", "The crystal lies 48 meV per atom above another structure of this formula, one built by analogy with a form of CrPt, in space group P4/mmm.", "In its magnetic order, a distortion strains the crystal by up to 0.7% and shifts atoms by up to 0.04 Å, which is averaged out in the structure that is given."]}, "run_times": {"this_property": ["Our DFT code, r²SCAN single point with density of states (32 atoms, 112 k-points, 672-point k-mesh for the density of states, spin-polarised): 9.6 min on 16 vCPUs (Intel Xeon)."]}}